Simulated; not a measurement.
{"formula": "ZnPtTeO6", "space_group": "P-31c", "property": "lattice thermal conductivity", "of": {"temperature_K": 600}, "method": {"name": "the phonons' Boltzmann equation with three-phonon, four-phonon and isotope scattering, and wave-like tunnelling between branches, on forces from r²SCAN", "program": "The DFT code, phono3py 4.13 and FourPhonon 1.3, with our own scripts for the force constants", "known_error": "In our test of r²SCAN near 300 K on 44 crystals that are bonded in three dimensions, it lay typically 13% above single crystals' measured values and 50% above polycrystals', and one in ten was off by a factor of 2."}, "notes": ["The crystal is taken as perfectly ordered, and any mixing of its elements on one kind of site, as in a solid solution, would usually lower the conductivity, and greatly if their masses differ widely.", "The conductivity is a mean over directions, for the perfect lattice as it is at 0 K, whether or not that survives to this temperature.", "The force constants were fitted to the forces in 78 randomly displaced supercells, with Born charges found by perturbation theory with r²SCAN.", "The strongest bonds set the cubic forces' share, which says little of a loosely held atom.", "The carriers' medians are weighted by the heat that each mode carries, and that of the free path needn't be the product of the other two. These medians follow whichever modes still carry the heat, so more scattering can raise them.", "The carriers' speed along a direction is only its part that way, and the figures that name no direction are of the mean.", "Branches are counted from the lowest at each wavevector.", "The phonons' mesh has 405 wavevectors, and a listed mode's share of the heat is that of all its equivalent wavevectors together. The modes nearest Γ also stand for the longer waves that the mesh misses, so their shares, and those of the lowest frequencies, depend on the mesh. The four-phonon rates are sampled at random, so the lifetime and share of a mode that is scattered mostly that way can be far off.", "Tunnelling between branches is in the conductivity, and is left out of the shares of the heat and of the medians.", "Wavevectors q are in the reciprocal axes of the conventional cell.", "The values leave out spin–orbit coupling.", "The remaining notes are on the crystal's structure and ground state.", "The gap of an oxide of Zn, Cd, In or tetravalent Sn in r²SCAN is often half the real one."], "values": {"conductivity_W_per_m_K": 4.6, "conductivity_by_axis_W_per_m_K": {"a": 5.6, "b": 5.6, "c": 2.7}, "isotopically_pure_conductivity_W_per_m_K": 4.7, "conductivity_in_100_nm_grains_W_per_m_K": 3.6, "conductivity_by_axis_within_one_100_nm_grain_W_per_m_K": {"a": 4.2, "b": 4.2, "c": 2.4}, "frequency_below_which_heat_is_carried_in_100_nm_grains_cm-1": {"50%": 82, "90%": 282}, "percent_of_heat_by_the_lowest_three_branches_in_100_nm_grains": 55, "lattice_thermal_diffusivity_mm2_per_s": 1.4, "isochoric_heat_capacity_MJ_per_m3_K": 3.35, "heat_carriers": {"median_free_path_nm": 18, "median_speed_km_per_s": 2.9, "median_lifetime_ps": 6.3, "percent_of_heat_capacity_that_carries_half_the_heat": 1.0}, "heat_carriers_along_the_best_direction": {"median_speed_km_per_s": 2.7, "median_lifetime_ps": 6.4, "percent_of_heat_capacity_that_carries_half_the_heat": 0.52}, "heat_carriers_along_the_worst_direction": {"median_speed_km_per_s": 1.7, "median_lifetime_ps": 4.9, "percent_of_heat_capacity_that_carries_half_the_heat": 0.77}, "frequency_below_which_heat_is_carried_cm-1": {"50%": 72, "90%": 233}, "percent_of_heat_by_frequency_cm-1": {"0 to 50": 18, "50 to 100": 57, "100 to 150": 10, "150 to 200": 4, "200 to 250": 3, "250 to 300": 1, "300 to 350": 2, "350 to 400": 2, "over 400": 3}, "percent_of_heat_by_branch": {"1": 12, "2": 27, "3": 23, "4": 8, "5": 10, "6": 2, "7 to 54": 17}, "modes_that_carry_the_most_heat": [{"branch": 3, "at": "q = (1/9, 0, 0)", "equivalent_wavevectors": 6, "frequency_cm-1": 53, "speed_km_per_s": 6.2, "lifetime_ps": 18, "percent_of_heat": 9.4}, {"branch": 2, "at": "q = (1/9, 0, 0)", "equivalent_wavevectors": 6, "frequency_cm-1": 29, "speed_km_per_s": 3.4, "lifetime_ps": 51, "percent_of_heat": 8.0}, {"branch": 3, "at": "q = (1/9, 0, 1/5)", "equivalent_wavevectors": 12, "frequency_cm-1": 60, "speed_km_per_s": 5.6, "lifetime_ps": 9.5, "percent_of_heat": 6.6}, {"branch": 1, "at": "q = (1/9, 0, 1/5)", "equivalent_wavevectors": 12, "frequency_cm-1": 31, "speed_km_per_s": 3.0, "lifetime_ps": 11, "percent_of_heat": 2.2}, {"branch": 2, "at": "q = (1/9, 0, 2/5)", "equivalent_wavevectors": 12, "frequency_cm-1": 50, "speed_km_per_s": 2.7, "lifetime_ps": 14, "percent_of_heat": 1.9}, {"branch": 4, "at": "q = (1/9, 1/9, 0)", "equivalent_wavevectors": 6, "frequency_cm-1": 90, "speed_km_per_s": 5.5, "lifetime_ps": 6.4, "percent_of_heat": 1.9}, {"branch": 2, "at": "q = (2/9, −1/9, 1/5)", "equivalent_wavevectors": 6, "frequency_cm-1": 56, "speed_km_per_s": 3.2, "lifetime_ps": 20, "percent_of_heat": 1.8}, {"branch": 5, "at": "q = (1/9, 1/9, 1/5)", "equivalent_wavevectors": 6, "frequency_cm-1": 95, "speed_km_per_s": 5.0, "lifetime_ps": 7.3, "percent_of_heat": 1.7}], "heat_capacity_weighted_anharmonic_linewidth_percent_of_frequency": 2.9, "cubic_forces_at_classical_thermal_displacements_percent_of_harmonic": 17, "four_phonon_percent_of_heat_carrying_phonons_scattering": 15, "tunnelling_percent_of_conductivity": 9}, "structure": {"cell": {"a": 5.136, "c": 8.893}, "sites": [["Zn", "2b", 0, 0, 0], ["Pt", "2c", "1/3", "2/3", 0.25], ["Te", "2d", "2/3", "1/3", 0.25], ["O", "12i", 0.0091, 0.3541, 0.6317]], "relaxed_in": "r²SCAN", "starting_structure": "a calculated one from the Alexandria database"}, "ground_state": {"method": "r²SCAN", "program": "dft", "energy_above_hull_meV_per_atom": 9, "magnetic_order": "none"}, "notes_on_the_results": {"notes": ["The conductivity would be 19% higher without four-phonon scattering, and 1% higher in the relaxation-time approximation.", "Our own correction for the longest sound waves, which phono3py's mesh samples poorly, gives 12% of the conductivity.", "The grains' walls are taken to scatter every phonon. The conductivity in grains includes 0.43 W/(m K) of tunnelling, which was calculated again with the walls' scattering added to the modes' widths. The values by axis within one grain include tunnelling.", "Tunnelling isn't calculated again for the mean values without four-phonon scattering and with one isotope of each element, but is held at 0.43 W/(m K).", "By the fitted force constants, the lowest optical mode at Γ is 67 cm⁻¹, moving the atoms mostly perpendicular to c, with 50% of its kinetic energy on Pt, 29% on Te and 21% on O; and the lowest mode of the waves that double the cell, at A, is 44 cm⁻¹, moving the atoms mostly perpendicular to c, with 43% of its kinetic energy on Pt, 27% on Te and 20% on O. A mode can be low because its atoms are heavy, so these shares needn't show which atom is held most loosely.", "A separate calculation of its harmonic spectrum, by frozen waves, found no imaginary mode at its own wavevectors.", "The remaining notes are on the crystal's structure and ground state.", "The crystal lies 9 meV per atom above another structure of this formula, one built by analogy with a form of NiPtTeO₆, in space group P4_2nm."]}, "run_times": {"this_property": ["Drawing of randomly displaced supercells: 2 s on 4 vCPUs (AMD EPYC).", "r²SCAN single point, 66 runs: from 8 s (72 atoms, 6 k-points) to 22 s (90 atoms, 2×2×2 k-mesh) on 16 vCPUs (AMD EPYC), summing to 14 min.", "r²SCAN single point, 16 runs (54 atoms): from 14 s (6 k-points) to 25 s (2×2×2 k-mesh) on 4 vCPUs (AMD EPYC), summing to 5.5 min.", "r²SCAN DFPT permittivity and Born charges with their ground state (18 atoms, 75 k-points, further k-points of its own for the field's response): 16 s on 16 vCPUs (AMD EPYC).", "phono3py and FourPhonon, phonon Boltzmann transport with three-phonon scattering and randomly sampled four-phonon processes, after a fit of force constants to given forces (18 atoms, 405 three-phonon q-points): 3.6 min on 16 vCPUs (AMD EPYC).", "Together these used 5.0 vCPU-hours."]}}